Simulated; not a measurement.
{"formula": "Tl2CeNp2Se6", "space_group": "C2/m", "property": "band gap", "method": {"name": "HSE06, without phonons or spin–orbit coupling", "program": "The DFT code, with its own PAW data", "known_error": "We have no test on such magnets, and in our tests on four magnetic dioxides of actinides HSE06 missed the measured gap by 0.3 eV on average."}, "notes": ["Spin–orbit coupling, which is left out, may narrow this gap.", "In our tests on 202 insulators with thallium, it took 0.15 eV off the gap in the median, and up to 1.0.", "HSE06 with spin–orbit coupling isn't set up here for magnets.", "The remaining notes are on the crystal's structure and ground state.", "r²SCAN leaves the 4f electron of trivalent Ce at the Fermi level, which can make an insulator a metal. A partly filled 4f shell has several states in r²SCAN, and a calculation can end in one that is up to 0.1 eV per atom above the lowest.", "A partly filled 5f shell has several states in r²SCAN, and a calculation can end in one that is up to 0.1 eV per atom above the lowest, with another gap and another ranking of the magnetic orders.", "The ground state's moments on neptunium are the spins alone, without the orbital moments that spin–orbit coupling brings. The real moments on neptunium, and their order, may be quite different, or they may vanish.", "r²SCAN puts the filled 5f levels of neptunium too high and the empty ones too low, so the real gap may be much wider than r²SCAN's.", "r²SCAN+rVV10 can choose the wrong magnetic order, or give one to a crystal that really has none."], "values": {"band_gap_eV": 1.29, "gap_type": null, "least_direct_gap_eV": null, "band_gap_with_spin_orbit_eV": null}, "structure": {"cell": {"a": 7.325, "b": 12.765, "c": 7.958, "beta": 107.57}, "sites": [["Tl", "4g", 0, 0.1659, 0], ["Ce", "2c", 0, 0, 0.5], ["Np", "4h", 0, 0.3343, 0.5], ["Se", "4i", 0.268, 0, 0.2911], ["Se", "8j", 0.2374, 0.1695, 0.7066]], "relaxed_in": "r²SCAN+rVV10", "starting_structure": "a calculated one from the Alexandria database"}, "ground_state": {"method": "r²SCAN+rVV10", "program": "dft", "energy_above_hull_meV_per_atom": 43, "band_gap_eV": null, "band_gap_with_spin_orbit_eV": 0.0, "magnetic_order": "ferromagnetic"}, "notes_on_the_results": {"notes": ["By itself the majority spin has a gap of 1.29 eV, and the minority spin one of 2.62.", "The band edges were sought over the whole zone, but the least direct gap wasn't.", "HSE06's state is the lowest that the DFT code found in a search among other orbitals, spin states and valences, in the ground state's cell and magnetic order.", "It lies 13 meV per atom below the state that HSE06 reaches without a search, which over the whole zone has no gap, or one under 0.05 eV.", "Atoms of Np whose moments are alike in size in r²SCAN+rVV10, at about 3.48 μB, have from 3.26 to 3.78 μB in it.", "Its electrons have less symmetry than the structure, which wasn't relaxed in that state.", "A distortion would probably widen the gap.", "The search can miss a lower state, and doesn't try orders of the charges or orbitals that need a larger cell.", "The gap is from a k-mesh of 27 points, and changes by under 1% on one of 64."]}, "run_times": {"this_property": ["HSE06 single point (11 atoms, 3×3×3 k-mesh, spin-polarised): 62 s on 16 vCPUs (Intel Xeon).", "HSE06 search for a lower state of the electrons (11 atoms, 3×3×3 k-mesh, spin-polarised): 9.1 min on 16 vCPUs (Intel Xeon).", "HSE06 single point with a search for the band edges (11 atoms, 3×3×3 k-mesh, spin-polarised): 68 s on 16 vCPUs (Intel Xeon).", "HSE06 single point with a search for the band edges, on a denser k-mesh (11 atoms, 4×4×4 k-mesh, spin-polarised): 2.7 min on 16 vCPUs (Intel Xeon).", "HSE06 single point, repeated for the band edges of the state without a search (11 atoms, 3×3×3 k-mesh, spin-polarised): 3.5 min on 16 vCPUs (Intel Xeon).", "HSE06 single point for the band edges of the state without a search (11 atoms, 3×3×3 k-mesh, spin-polarised): 89 s on 16 vCPUs (Intel Xeon).", "Together these used 5.1 vCPU-hours."]}}